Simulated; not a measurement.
{"formula": "HoBi2O4Cl", "space_group": "P4/mmm", "property": "quasiparticle band gap", "method": {"name": "G₀W₀ from r²SCAN, without phonons or spin–orbit coupling, but for the values that name the coupling", "program": "our DFT code", "known_error": "In our tests on nine simple compounds of Tl, Pb or Bi, G₀W₀ from r²SCAN was 0.3 eV too wide on average with spin–orbit coupling."}, "notes": ["The 4f electrons of Ho are held in the core, so this is the gap between the other bands, and any 4f level inside it is missed. There is no harder PAW file with that core, so every run has the usual one for Ho.", "Spin–orbit coupling on Bi can narrow the gap by tenths of an eV or more where its p or d states form a band edge, above all a degenerate one.", "Excitons absorb light below this gap: by some tens of meV in a covalent semiconductor, by up to several tenths of an eV in an oxide, and by 1 to 4 eV where molecular ions or separate groups, such as NO₂⁻ or VO₄³⁻, hold them.", "Our DFT code gives the quasiparticle levels, and our own scripts extrapolate them in plane waves and k-points and interpolate them onto a denser mesh of k-points.", "The remaining notes are on the crystal's structure and ground state.", "Ho is calculated as trivalent, with its 4f electrons held in the core, so their moment and levels are left out. Its PAW file is pslibrary's, regenerated with an added f projector that was set by agreement with VASP.", "The ground state's values with spin–orbit coupling are our DFT code's without it, plus the changes that VASP finds in r²SCAN, since our DFT code can't add it with our PAW files that hold 4f electrons in the core."], "caution": "Some of these results are doubtful; see the notes after them.", "values": {"band_gap_eV": 2.9, "gap_type": "indirect", "valence_top_at": "R", "conduction_bottom_at": "Γ", "least_direct_gap_eV": 3.11, "least_direct_gap_at": "Γ", "numerical_error_eV": 0.06, "quasiparticle_weight_at_valence_top": 0.78, "quasiparticle_weight_at_conduction_bottom": 0.83, "gap_between_the_same_states_in_r²SCAN_eV": 1.9, "gap_between_the_same_states_with_bare_exchange_eV": 8.6, "band_gap_with_spin_orbit_eV": 2.74, "least_direct_gap_with_spin_orbit_eV": 2.96}, "structure": {"cell": {"a": 3.848, "c": 8.965}, "sites": [["Ho", "1a", 0, 0, 0], ["Bi", "2h", 0.5, 0.5, 0.2766], ["O", "4i", 0, 0.5, 0.1523], ["Cl", "1b", 0, 0, 0.5]], "relaxed_in": "r²SCAN", "starting_structure": "a measured one from the Crystallography Open Database"}, "ground_state": {"method": "r²SCAN", "program": "our DFT code", "energy_above_hull_meV_per_atom": 0, "band_gap_eV": 1.9, "band_gap_with_spin_orbit_eV": 1.74, "magnetic_order_without_4f_moments": "none"}, "notes_on_the_results": {"notes": ["On 64 k-points, with the screening and the empty bands cut off at 100 eV, G₀W₀'s gap is an unconverged 2.48 eV. Extrapolating the mesh, from 16 and 64 points, changes that by +0.01 eV. Extrapolating the basis, by runs with harder PAW files and cutoffs of up to 400 eV on a coarser mesh, and by a remainder that is fitted to higher cutoffs in small cells, changes it by +0.42 eV. The numerical error is about ±0.06 eV, mostly from the basis.", "The gap with spin–orbit coupling is G₀W₀'s, less the 0.16 eV that the coupling takes from the gap in VASP's r²SCAN on this structure. That is only an estimate, and may be too wide, since VASP's band edges weren't searched for. The least direct gap with it is estimated in the same way. The coupling can't be added in our DFT code, since our PAW files with 4f electrons in the core are only scalar-relativistic.", "The remaining notes are on the crystal's structure and ground state.", "The ground state's band edges weren't searched for again with spin–orbit coupling, so its gap with that may be too wide."]}, "run_times": {"this_property": ["Our DFT code, G₀W₀@r²SCAN quasiparticle energies with their ground state, 5 runs (8 atoms): from 10 s (16 k-points, 337 bands, 100 eV screening cutoff) to 54 s (4 k-points, 1,308 bands, 260 eV screening cutoff) on 4 vCPUs (Intel Xeon), summing to 2.3 min.", "Our DFT code, G₀W₀@r²SCAN quasiparticle energies with their ground state (8 atoms, 4 k-points, 2,456 bands, 400 eV screening cutoff): 58 s on 16 vCPUs (Intel Xeon).", "Our DFT code, r²SCAN single point with band energies (8 atoms, 72 k-points, bands at 6 k-points): 9 s on 4 vCPUs (Intel Xeon).", "Together these used 25 vCPU-minutes."]}}